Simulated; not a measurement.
{"formula": "Ga4SnO7", "space_group": "Pmn2_1", "property": "point defect", "of": {"defect": "In on Sn's site"}, "method": {"name": "HSE06 supercell at one k-point, with the atoms held where r²SCAN left them after a search in PBEsol, and corrected for its size", "program": "VASP 6.6.1, with our DFT code for the band gap and the permittivities, and pydefect 0.10.1 for the correction"}, "notes": ["Charges from +1 to −1 were calculated, in a supercell of 96 atoms whose images lie 10.7 Å apart. There, at one mean-value k-point, away from Γ, VASP relaxed eight defect structures with PBEsol, and then, with r²SCAN, the best at each charge that the defect held. A relaxation stops, often at its first step in the second functional, once it is predicted to gain under 4 meV more in the first or 8 meV in the second, and that gain is counted. One that runs out of steps may have up to 50 meV left. The size correction (after Kumagai and Oba) uses a static permittivity of 6.7 to 10.3 by axis.", "VASP then ran HSE06 on three of the defect's structures and on the perfect cell, with the atoms held. Those are the states that were stable in r²SCAN or might become so, and the hybrid hasn't tested any other charge. The valence-band top is the perfect cell's highest level, moved by r²SCAN's step from its k-point to the true top, and the gap of 3.9 eV is HSE06's by our DFT code. These values leave out spin–orbit coupling, which hardly changes the ground state's gap.", "Only the nearest neighbours are listed, so longer bonds may be left out.", "The remaining notes are on the crystal's structure and ground state.", "The gap in r²SCAN is typically 20 to 30% too narrow, by our tests."], "caution": "Some of these results are doubtful; see the notes after them.", "structure": {"cell": {"a": 12.953, "b": 5.329, "c": 5.065}, "sites": [["Ga", "4b", 0.1195, 0.1704, 0], ["Ga", "4b", 0.2441, 0.681, 0.0185], ["Sn", "2a", 0, 0.6689, 0.3467], ["O", "2a", 0, 0.329, 0.1061], ["O", "4b", 0.1188, 0.8344, 0.0965], ["O", "4b", 0.1425, 0.1784, 0.651], ["O", "4b", 0.2253, 0.3591, 0.1608]], "relaxed_in": "r²SCAN", "starting_structure": "a calculated one from the Alexandria database"}, "values": {"host_band_gap_eV": 3.9, "stable_charges": [1, 0, -1], "transition_levels": [{"charges": "+1/0", "above_valence_band_eV": 1.16, "below_conduction_band_eV": 2.74}, {"charges": "0/-1", "above_valence_band_eV": 2.18, "below_conduction_band_eV": 1.72}]}, "ground_state": {"method": "r²SCAN", "program": "our DFT code", "energy_above_hull_meV_per_atom": 95, "magnetic_order": "none"}, "notes_on_the_results": {"notes": ["As the Fermi level rises through the gap, the defect's charge goes from +1 to 0, then −1. (+1/0) lies 1.16 eV above the valence-band top and 2.74 eV below the conduction-band bottom. (0/−1) lies 2.18 eV above the valence-band top and 1.72 eV below the conduction-band bottom.", "Counting from the valence-band top, the study from r²SCAN's energies, in the same gap, has (+1/0) at 1.23 eV; (0/−1) at 2.16 eV.", "At a charge of −1, it has 3 O at 2.39 Å, where Sn had 3 O at 2.18 Å, and lies 0.3 Å off the site. At a charge of 0, with one unpaired electron and 63% of the atoms' spin on one In, it has 3 O at 2.16 Å, where Sn had 3 O at 2.18 Å. At a charge of +1, it has 5 O at 2.06 to 2.40 Å, where Sn had 3 O at 2.18 Å, and lies 0.5 Å off the site, and 2 O atoms have moved 0.9 Å towards the defect's site.", "HSE06 often makes so wide a gap too narrow, by a few tenths of an eV or, in the widest, by over 2 eV, so levels may lie further from one edge or both than is given, and one just inside the true gap may be missed."], "on_the_method": {"known_error": "Twenty donors' levels were 0.13 eV from measured ones on average, but the eight deeper than 0.1 eV were 0.3 off and the worst 1.2."}}, "run_times": {"this_property": ["Our DFT code, r²SCAN single point (24 atoms, 36 k-points): 19 s on 4 vCPUs (AMD EPYC).", "Our DFT code, HSE06 single point with band energies (24 atoms, 18 k-points, bands at 1 k-point): 94 s on 16 vCPUs (AMD EPYC).", "Our DFT code, r²SCAN single point with band energies (24 atoms, 64 k-points, bands at 4 k-points): 26 s on 4 vCPUs (AMD EPYC).", "Our DFT code, r²SCAN DFPT Γ-point phonons, permittivity and Born charges with their ground state (24 atoms, 36 k-points, further k-points of its own for the field's response): 2.2 min on 16 vCPUs (AMD EPYC).", "pydefect, finite-size charge corrections, 9 runs: 2 to 3 s each on 4 vCPUs, summing to 20 s.", "Its runs, timed or not, include those on the perfect crystal, and the semilocal search for the defect's structures."]}}